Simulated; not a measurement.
{"formula": "YScPt2Ga2", "space_group": "P-3m1", "property": "relaxed structure and formation energy", "method": {"name": "r²SCAN", "program": "dft", "known_error": "On alloys and other crystals with few anions or none in our tests, it missed measured formation enthalpies by 0.05 eV per atom and volumes by 1.5% on average. Its competing phases and elements may have used any of our builds. Put on one zero, their energies agreed within 0.13 meV per atom in nine of ten, but about one magnetic run in fifty ended in another state."}, "notes": ["A learned potential took the relaxation's first steps, and DFT finished it. No distortion of lower symmetry was looked for, except any that an order of spins or orbitals brings, so the crystal may be unstable against one.", "The values with spin–orbit coupling rest on a further run, with no atom moved. All the others leave it out.", "The hull is built from a list of measured and predicted phases of these elements, in the same method. Most of those were relaxed by a learned potential and then loosely by DFT, which in a few left the potential's cell as it was.", "In our tests the cohesive energies of 22 transition metals missed by 0.4 eV per atom on average, and a compound carries its elements' errors in proportion.", "The states at the Fermi level are averaged over about 0.1 eV.", "Our list of phases has no other structure of this formula, so none was compared."], "values": {"formation_energy_eV_per_atom": -1.165, "energy_above_hull_meV_per_atom": 13, "cohesive_energy_eV_per_atom": 5.36, "band_gap_eV": 0.0, "states_at_fermi_level_per_eV_per_atom": 0.45, "unenhanced_sommerfeld_coefficient_mJ_per_K2_per_mol_of_atoms": 1.07, "density_g_per_cm3": 9.92, "volume_Å3_per_atom": 18.52, "magnetic_order": "none", "formation_energy_with_spin_orbit_eV_per_atom": -1.157, "band_gap_with_spin_orbit_eV": 0.0, "states_at_fermi_level_with_spin_orbit_per_eV_per_atom": 0.44, "dimensions_of_bonding": 3, "is_polar": false, "nearest_neighbours_Å": {"Pt–Ga": 2.54, "Sc–Ga": 2.91, "Y–Pt": 3.15}, "neighbours": {"Y": "6 Pt at 3.15 Å, 6 Ga at 3.16 Å and 2 Sc at 3.32 Å", "Sc": "6 Ga at 2.91 Å, 6 Pt at 2.93 Å and 2 Y at 3.32 Å", "Pt": "4 Ga (3 at 2.54 and 1 at 2.89 Å), 3 Sc at 2.93 Å and 3 Y at 3.15 Å", "Ga": "4 Pt (3 at 2.54 and 1 at 2.89 Å), 3 Sc at 2.91 Å and 3 Y at 3.16 Å"}, "shortest_distances_of_other_pairs_Å": {"Ga–Ga": 3.83, "Pt–Pt": 3.87}, "lowest_mixture_of_other_formulas": [{"formula": "ScPtGa", "space_group": "Pnma", "share_of_atoms": 0.5, "formation_energy_eV_per_atom": -1.152, "structure_is_from": "the Materials Project"}, {"formula": "YPtGa", "space_group": "Pnma", "share_of_atoms": 0.5, "formation_energy_eV_per_atom": -1.203, "structure_is_from": "the Materials Project"}], "energy_above_that_mixture_meV_per_atom": 13}, "structure": {"cell": {"a": 4.396, "c": 6.639}, "sites": [["Y", "1a", 0, 0, 0], ["Sc", "1b", 0, 0, 0.5], ["Pt", "2d", "1/3", "2/3", 0.2801], ["Ga", "2d", "1/3", "2/3", 0.7156]], "relaxed_in": "r²SCAN", "before_relaxation": {"source": "a calculated one from the Alexandria database", "space_group": "P-3m1", "cell": {"a": 4.436, "c": 6.623}, "sites": [["Y", "1a", 0, 0, 0], ["Sc", "1b", 0, 0, 0.5], ["Pt", "2d", "1/3", "2/3", 0.2785], ["Ga", "2d", "1/3", "2/3", 0.7171]]}}, "notes_on_the_results": {"notes": ["The formation energy is relative to hcp Y (ferromagnetic in r²SCAN, unlike the real metal; the moments lower that metal by about 40 meV per Y atom), hcp Sc (ferromagnetic in r²SCAN, unlike the real metal; the moments lower that metal by about 40 meV per Sc atom), fcc Pt and α-Ga.", "No lower state came from starting with parallel or opposed spins."]}, "run_times": {"relaxation_and_ground_state": ["The learned potential PET-MAD, first guess at the structure, which DFT may not use (6 atoms): 12 s on 4 vCPUs (AMD EPYC).", "r²SCAN single point, 8 runs: from 8 s (6 atoms, 384 k-points, light settings) to 22 s (12 atoms, 192 k-points, spin-polarised, light settings) on 4 vCPUs (AMD EPYC), summing to 1.7 min.", "r²SCAN single point, 2 runs (12 atoms, spin-polarised, light settings): 15 s (192 k-points) and 23 s (256 k-points) on 16 vCPUs (AMD EPYC).", "r²SCAN relaxation (6 atoms, 450 k-points, 5 steps): 19 s on 4 vCPUs (AMD EPYC).", "r²SCAN single point with band energies (6 atoms, 450 k-points, bands at 254 k-points): 21 s on 4 vCPUs (AMD EPYC).", "r²SCAN single point with density of states (6 atoms, 240 k-points, 1,920-point k-mesh for the density of states): 13 s on 4 vCPUs (AMD EPYC).", "r²SCAN+SOC single point with density of states (6 atoms, 240 k-points, 1,920-point k-mesh for the density of states): 19 s on 16 vCPUs (AMD EPYC).", "Together these used 26 vCPU-minutes."]}}